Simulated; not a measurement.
{"formula": "Sr3CoO5", "space_group": "I4/mcm", "property": "electric field gradients and quadrupole couplings", "method": {"name": "r²SCAN+U (U = 2.3 eV on Co)", "program": "dft", "known_error": "In our tests on 74 crystals, none a known magnet or with a U, 83 quadrupole couplings lay typically 10% from the measured ones, but small ones can be far off, and in four salts with nearly degenerate d orbitals Fe's Mössbauer splittings were mostly 1.6 to 3 times too large."}, "notes": ["The gradients are for atoms at rest. Vzz is the tensor's principal value of largest size. A coupling is the size of eQVzz/h, for the isotope's tabulated quadrupole moment Q (Stone, IAEA, INDC(NDS)-0833, 2021). A site's number counts its element's sites in the structure's order.", "The gradients are those of the magnetic state, whose order, uneven filling of the orbitals or slight distortion can give a site a gradient or an asymmetry that the structure's symmetry forbids. Where it makes a site's atoms differ, the largest is given. An NQR line leaves out the hyperfine field of that order, which would split it.", "The remaining notes are on the crystal's structure and ground state.", "In our tests on oxides, the gap in r²SCAN with a U missed measured ones by 0.5 eV on average, and was about as often too wide as too narrow.", "r²SCAN+U can choose the wrong magnetic order, or give one to a crystal that really has none."], "values": {"sites": {"Sr1": {"Vzz_1e21_V_per_m2": -4.35, "asymmetry": 0.0, "isotope": "87Sr", "quadrupole_coupling_size_MHz": 32.1, "highest_NQR_line_MHz": 5.35}, "Sr2": {"Vzz_1e21_V_per_m2": -8.58, "asymmetry": 0.05, "isotope": "87Sr", "quadrupole_coupling_size_MHz": 63.3, "highest_NQR_line_MHz": 10.5}, "Co": {"Vzz_1e21_V_per_m2": -2.0, "asymmetry": 0.0, "Vzz_axis": "along c", "isotope": "59Co", "quadrupole_coupling_size_MHz": 20.3, "highest_NQR_line_MHz": 4.34}, "O1": {"Vzz_1e21_V_per_m2": 2.44, "asymmetry": 0.0, "isotope": "17O", "quadrupole_coupling_size_MHz": 1.51, "highest_NQR_line_MHz": 0.453}, "O2": {"Vzz_1e21_V_per_m2": 2.52, "asymmetry": 0.55, "isotope": "17O", "quadrupole_coupling_size_MHz": 1.56, "highest_NQR_line_MHz": 0.445}}}, "structure": {"cell": {"a": 6.858, "c": 11.219}, "sites": [["Sr", "4a", 0, 0, 0.25], ["Sr", "8h", 0.1745, 0.6745, 0], ["Co", "4b", 0, 0.5, 0.25], ["O", "4c", 0, 0, 0], ["O", "16l", 0.1441, 0.6441, 0.3486]], "relaxed_in": "r²SCAN+U (U = 2.3 eV on Co)", "starting_structure": "a guess, made by putting other elements into a known structure and scaling its cell"}, "ground_state": {"method": "r²SCAN+U", "program": "dft", "energy_above_hull_meV_per_atom": 19, "magnetic_order": "antiferromagnetic"}, "notes_on_the_results": {"notes": ["By Löwdin's projections, Co's d orbitals hold 6.90 electrons, and dxy + dx²−y² − (dxz + dyz)/2 − dz² is +0.03, with z along the axis of Vzz. These counts move charge from anions to cations, so they compare only between sites with like neighbours, and to about 0.03 electron. A positive imbalance makes Vzz more positive, but uneven p orbitals, which aren't counted, often outweigh it."]}, "run_times": {"this_property": ["r²SCAN+U single point with electric field gradients (36 atoms, 72 k-points, spin-polarised): 23 s on 16 vCPUs (AMD EPYC).", "r²SCAN+U single point (36 atoms, 72 k-points, spin-polarised): 34 s on 16 vCPUs (AMD EPYC).", "Together these used 15 vCPU-minutes."]}}